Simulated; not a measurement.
{"series": "β-Hydride elimination from X in GaMe2X, in the gas", "what_changes": "the ligand X", "about": "These values are gathered from the members' own records, and the series may have further members that aren't given here. A pair of members is compared in the methods that have both. The methods disagree on it if two put it in opposite orders, each by more than any stated margin, and it's otherwise too close to tell if one is within that margin. Signs are counted likewise. A percentage is null where the mean size is within the margin. Agreement between methods doesn't show that they're right.", "quantities": [{"quantity": "the reaction's enthalpy at 298 K, in kJ/mol", "methods_and_checks": ["Single points, in Gaussian bases, on PBE0-D3(BJ) structures, with shared vibrational and spin–orbit terms. CCSD(T) is in a triple-zeta basis, with MP2's correction to quadruple zeta. A member may never have been made. The check that follows covers only the members that are marked as within it. On 16 measured enthalpies of reductive elimination (of H2, CH4, SiH4 or a halogen, mostly from groups 13 and 14), ωB97M-V is off by a mean of 11 kJ/mol (3.7%), and passes the marks that were set beforehand."], "members": [{"member": "GaMe2Et (X = Et)", "ωB97M-V": 110.5, "PBE0-D3(BJ)": 124.3, "r²SCAN-D4": 116.2, "ωB97M(2)": 112.8, "CCSD(T)": 109.9}, {"member": "GaMe2(nPr) (X = nPr, propyl)", "ωB97M-V": 101.5, "PBE0-D3(BJ)": 112.2, "r²SCAN-D4": 103.9, "ωB97M(2)": 104.0, "CCSD(T)": 102.7}, {"member": "GaMe2(iPr) (X = iPr, isopropyl)", "ωB97M-V": 92.2, "PBE0-D3(BJ)": 103.1, "r²SCAN-D4": 95.0, "ωB97M(2)": 94.9, "CCSD(T)": 94.1}, {"member": "GaMe2(nBu) (X = nBu, butyl)", "ωB97M-V": 105.2, "PBE0-D3(BJ)": 115.2, "r²SCAN-D4": 107.9, "ωB97M(2)": 107.2, "CCSD(T)": 106.2}, {"member": "GaMe2(iBu) (X = iBu, isobutyl)", "ωB97M-V": 93.8, "PBE0-D3(BJ)": 102.0, "r²SCAN-D4": 93.9, "ωB97M(2)": 96.7, "CCSD(T)": 96.5}, {"member": "GaMe2(tBu) (X = tBu, tert-butyl)", "ωB97M-V": 81.8, "PBE0-D3(BJ)": 90.2, "r²SCAN-D4": 82.7, "ωB97M(2)": 85.1, "CCSD(T)": 85.6}, {"member": "GaMe2(vinyl) (X = vinyl, vinyl)", "ωB97M-V": 171.1, "PBE0-D3(BJ)": 190.5, "r²SCAN-D4": 181.5, "ωB97M(2)": 168.9, "CCSD(T)": 168.9}, {"member": "GaMe2(NHMe) (X = NHMe, methylamido)", "ωB97M-V": 154.4, "PBE0-D3(BJ)": 167.2, "r²SCAN-D4": 163.5, "ωB97M(2)": 158.9, "CCSD(T)": 157.0}, {"member": "GaMe2(NHEt) (X = NHEt, ethylamido)", "ωB97M-V": 135.6, "PBE0-D3(BJ)": 145.8, "r²SCAN-D4": 141.1, "ωB97M(2)": 141.1, "CCSD(T)": 141.6}, {"member": "GaMe2(NHiPr) (X = NHiPr, isopropylamido)", "ωB97M-V": 126.1, "PBE0-D3(BJ)": 133.8, "r²SCAN-D4": 129.1, "ωB97M(2)": 132.4, "CCSD(T)": 134.0}, {"member": "GaMe2(NMe2) (X = NMe2, dimethylamido)", "ωB97M-V": 142.1, "PBE0-D3(BJ)": 152.7, "r²SCAN-D4": 148.7, "ωB97M(2)": 147.1, "CCSD(T)": 146.2}, {"member": "GaMe2(NEtMe) (X = NEtMe, ethylmethylamido)", "ωB97M-V": 121.2, "PBE0-D3(BJ)": 129.1, "r²SCAN-D4": 124.1, "ωB97M(2)": 126.7, "CCSD(T)": 128.2}, {"member": "GaMe2(NEt2) (X = NEt2, diethylamido)", "ωB97M-V": 119.8, "PBE0-D3(BJ)": 127.4, "r²SCAN-D4": 122.0, "ωB97M(2)": 125.0, "CCSD(T)": 127.2}, {"member": "GaMe2(NiPr2) (X = NiPr2, diisopropylamido)", "ωB97M-V": 112.2, "PBE0-D3(BJ)": 116.6, "r²SCAN-D4": 110.4, "ωB97M(2)": 117.1, "CCSD(T)": 120.2}, {"member": "GaMe2(OMe) (X = OMe, methoxo)", "ωB97M-V": 153.4, "PBE0-D3(BJ)": 162.6, "r²SCAN-D4": 163.7, "ωB97M(2)": 156.1, "CCSD(T)": 156.1}, {"member": "GaMe2(OEt) (X = OEt, ethoxo)", "ωB97M-V": 129.6, "PBE0-D3(BJ)": 135.8, "r²SCAN-D4": 135.5, "ωB97M(2)": 133.7, "CCSD(T)": 136.4}, {"member": "GaMe2(OiPr) (X = OiPr, isopropoxo)", "ωB97M-V": 116.4, "PBE0-D3(BJ)": 120.3, "r²SCAN-D4": 119.8, "ωB97M(2)": 121.9, "CCSD(T)": 125.7}, {"member": "GaMe2(O2CH) (X = O2CH, formato)", "ωB97M-V": 113.4, "PBE0-D3(BJ)": 112.8, "r²SCAN-D4": 112.8, "ωB97M(2)": 111.9, "CCSD(T)": 115.6}], "agreement": {"margin": 4.0, "all methods": {"on_each_member's_sign": {"agree": 18, "disagree": 0}, "on_each_pair's_order": {"agree": 135, "disagree": 2, "too_close_to_tell": 16}}, "PBE0-D3(BJ) against ωB97M-V": {"on_each_member's_sign": {"agree": 18, "disagree": 0}, "on_each_pair's_order": {"agree": 137, "disagree": 0, "too_close_to_tell": 16}, "mean_difference": 8.96, "mean_absolute_difference_as_percent_of_the_mean_size": 7.5, "mean_absolute_difference_in_changes_between_members_as_percent_of_their_mean_size": 17.1}, "r²SCAN-D4 against ωB97M-V": {"on_each_member's_sign": {"agree": 18, "disagree": 0}, "on_each_pair's_order": {"agree": 141, "disagree": 0, "too_close_to_tell": 12}, "mean_difference": 3.97, "mean_absolute_difference_as_percent_of_the_mean_size": 3.5, "mean_absolute_difference_in_changes_between_members_as_percent_of_their_mean_size": 14.9}, "ωB97M(2) against ωB97M-V": {"on_each_member's_sign": {"agree": 18, "disagree": 0}, "on_each_pair's_order": {"agree": 143, "disagree": 0, "too_close_to_tell": 10}, "mean_difference": 3.4, "mean_absolute_difference_as_percent_of_the_mean_size": 3.1, "mean_absolute_difference_in_changes_between_members_as_percent_of_their_mean_size": 9.3}, "CCSD(T) against ωB97M-V": {"on_each_member's_sign": {"agree": 18, "disagree": 0}, "on_each_pair's_order": {"agree": 141, "disagree": 0, "too_close_to_tell": 12}, "mean_difference": 3.99, "mean_absolute_difference_as_percent_of_the_mean_size": 3.5, "mean_absolute_difference_in_changes_between_members_as_percent_of_their_mean_size": 14.0}}}, {"quantity": "the saddle point's enthalpy over the separate reactants at 298 K, in kJ/mol", "methods_and_checks": ["Single points, in Gaussian bases, on PBE0-D3(BJ) structures, with shared vibrational and spin–orbit terms. CCSD(T) is in a triple-zeta basis, with MP2's correction to quadruple zeta. A member may never have been made. The check that follows covers only the members that are marked as within it. A check on 9 measured activation energies (of β-hydride elimination from alkyls of B, Al and Ga, and of the decay of SiH4, Si2H6 and GeH4) missed its marks, as only 5 gave a saddle in PBE0. With ωB97M-V added for such saddles, 9 of the same cases give one, and ωB97M-V is off by a mean of 10 kJ/mol (6.3%), and most on Si2H6, whose saddle lies under its products. Its changes between like molecules are 83% off, and too few are clear for a verdict."], "members": [{"member": "GaMe2Et (X = Et)", "note": "It's within the check.", "ωB97M-V": 149.5, "PBE0-D3(BJ)": 144.2, "r²SCAN-D4": 130.8, "ωB97M(2)": 150.2, "CCSD(T)": 147.6}, {"member": "GaMe2(nPr) (X = nPr, propyl)", "note": "It's within the check.", "ωB97M-V": 137.9, "PBE0-D3(BJ)": 131.8, "r²SCAN-D4": 118.4, "ωB97M(2)": 137.8, "CCSD(T)": 136.2}, {"member": "GaMe2(iPr) (X = iPr, isopropyl)", "note": "It's within the check.", "ωB97M-V": 147.0, "PBE0-D3(BJ)": 140.0, "r²SCAN-D4": 127.5, "ωB97M(2)": 147.6, "CCSD(T)": 145.1}, {"member": "GaMe2(nBu) (X = nBu, butyl)", "note": "It's within the check.", "ωB97M-V": 137.8, "PBE0-D3(BJ)": 131.3, "r²SCAN-D4": 119.2, "ωB97M(2)": 137.3, "CCSD(T)": 135.9}, {"member": "GaMe2(iBu) (X = iBu, isobutyl)", "note": "It's within the check.", "ωB97M-V": 126.4, "PBE0-D3(BJ)": 120.3, "r²SCAN-D4": 106.9, "ωB97M(2)": 126.1, "CCSD(T)": 125.2}, {"member": "GaMe2(tBu) (X = tBu, tert-butyl)", "note": "It's within the check.", "ωB97M-V": 149.9, "PBE0-D3(BJ)": 141.9, "r²SCAN-D4": 130.2, "ωB97M(2)": 150.7, "CCSD(T)": 148.1}, {"member": "GaMe2(vinyl) (X = vinyl, vinyl)", "ωB97M-V": 214.4, "PBE0-D3(BJ)": 215.1, "r²SCAN-D4": 200.8, "ωB97M(2)": 214.9, "CCSD(T)": 214.1}, {"member": "GaMe2(NHMe) (X = NHMe, methylamido)", "ωB97M-V": 163.7, "PBE0-D3(BJ)": 159.9, "r²SCAN-D4": 147.3, "ωB97M(2)": 166.1, "CCSD(T)": 164.4}, {"member": "GaMe2(NHEt) (X = NHEt, ethylamido)", "ωB97M-V": 148.2, "PBE0-D3(BJ)": 142.9, "r²SCAN-D4": 130.2, "ωB97M(2)": 150.7, "CCSD(T)": 150.0}, {"member": "GaMe2(NHiPr) (X = NHiPr, isopropylamido)", "ωB97M-V": 138.2, "PBE0-D3(BJ)": 133.4, "r²SCAN-D4": 120.9, "ωB97M(2)": 140.8, "CCSD(T)": 140.7}, {"member": "GaMe2(NMe2) (X = NMe2, dimethylamido)", "ωB97M-V": 165.6, "PBE0-D3(BJ)": 161.5, "r²SCAN-D4": 149.3, "ωB97M(2)": 167.9, "CCSD(T)": 165.6}, {"member": "GaMe2(NEtMe) (X = NEtMe, ethylmethylamido)", "ωB97M-V": 149.8, "PBE0-D3(BJ)": 145.8, "r²SCAN-D4": 133.0, "ωB97M(2)": 152.2, "CCSD(T)": 151.2}, {"member": "GaMe2(NEt2) (X = NEt2, diethylamido)", "ωB97M-V": 147.6, "PBE0-D3(BJ)": 142.5, "r²SCAN-D4": 129.9, "ωB97M(2)": 150.2, "CCSD(T)": 149.7}, {"member": "GaMe2(NiPr2) (X = NiPr2, diisopropylamido)", "ωB97M-V": 136.3, "PBE0-D3(BJ)": 131.0, "r²SCAN-D4": 118.1, "ωB97M(2)": 137.7, "CCSD(T)": 137.8}, {"member": "GaMe2(OMe) (X = OMe, methoxo)", "note": "In enthalpy the saddle lies below the separate products, so parting those takes more than this barrier.", "ωB97M-V": 147.2, "PBE0-D3(BJ)": 147.5, "r²SCAN-D4": 138.6, "ωB97M(2)": 150.5, "CCSD(T)": 151.5}, {"member": "GaMe2(OEt) (X = OEt, ethoxo)", "note": "In enthalpy the saddle lies below the separate products, so parting those takes more than this barrier.", "ωB97M-V": 128.1, "PBE0-D3(BJ)": 124.8, "r²SCAN-D4": 114.1, "ωB97M(2)": 131.7, "CCSD(T)": 133.5}, {"member": "GaMe2(OiPr) (X = OiPr, isopropoxo)", "note": "In enthalpy the saddle lies below the separate products, so parting those takes more than this barrier.", "ωB97M-V": 116.1, "PBE0-D3(BJ)": 111.7, "r²SCAN-D4": 101.0, "ωB97M(2)": 120.1, "CCSD(T)": 121.9}, {"member": "GaMe2(O2CH) (X = O2CH, formato)", "ωB97M-V": 152.9, "PBE0-D3(BJ)": 141.5, "r²SCAN-D4": 133.1, "ωB97M(2)": 154.7, "CCSD(T)": 157.7}], "agreement": {"margin": 4.0, "all methods": {"on_each_member's_sign": {"agree": 18, "disagree": 0}, "on_each_pair's_order": {"agree": 113, "disagree": 2, "too_close_to_tell": 38}}, "PBE0-D3(BJ) against ωB97M-V": {"on_each_member's_sign": {"agree": 18, "disagree": 0}, "on_each_pair's_order": {"agree": 117, "disagree": 1, "too_close_to_tell": 35}, "mean_difference": -4.97, "mean_absolute_difference_as_percent_of_the_mean_size": 3.4, "mean_absolute_difference_in_changes_between_members_as_percent_of_their_mean_size": 14.2}, "r²SCAN-D4 against ωB97M-V": {"on_each_member's_sign": {"agree": 18, "disagree": 0}, "on_each_pair's_order": {"agree": 117, "disagree": 1, "too_close_to_tell": 35}, "mean_difference": -17.1, "mean_absolute_difference_as_percent_of_the_mean_size": 11.6, "mean_absolute_difference_in_changes_between_members_as_percent_of_their_mean_size": 14.5}, "ωB97M(2) against ωB97M-V": {"on_each_member's_sign": {"agree": 18, "disagree": 0}, "on_each_pair's_order": {"agree": 120, "disagree": 0, "too_close_to_tell": 33}, "mean_difference": 1.7, "mean_absolute_difference_as_percent_of_the_mean_size": 1.2, "mean_absolute_difference_in_changes_between_members_as_percent_of_their_mean_size": 7.7}, "CCSD(T) against ωB97M-V": {"on_each_member's_sign": {"agree": 18, "disagree": 0}, "on_each_pair's_order": {"agree": 118, "disagree": 0, "too_close_to_tell": 35}, "mean_difference": 1.09, "mean_absolute_difference_as_percent_of_the_mean_size": 1.5, "mean_absolute_difference_in_changes_between_members_as_percent_of_their_mean_size": 14.9}}}]}